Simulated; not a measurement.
{"formula": "Mg4Se3S", "space_group": "Pm-3m", "property": "Seebeck coefficient against doping and temperature", "of": {"carriers": "electrons"}, "method": {"name": "Boltzmann equation at a constant relaxation time, on r²SCAN's bands with spin–orbit coupling", "program": "The DFT code and BoltzTraP2 26.3.1", "known_error": "In our only tests with gaps over 1 eV in r²SCAN, on three oxides and TiCoSb, whose gaps reach 2.2 eV, it fell short of all 14 measured coefficients, typically by a third."}, "notes": ["BoltzTraP2 interpolated the bands from 103 k-points that symmetry leaves distinct, and misses further points near the edges by about 1 meV.", "Each mass is that of one parabolic band with as many electrons and the same conductivity or Seebeck coefficient.", "While one sign of carrier conducts, the coefficient depends on how the relaxation time changes with energy, and not on its length. The second set of values has scattering in proportion to the density of states, which in doped crystals missed measurements by more, nearly always falling short, and sometimes had the wrong sign.", "Doping only moves the Fermi level in the static crystal's bands, which is crude at 10²¹ per cm³. Phonon drag and polarons are left out, and whether the crystal can be so doped or so heated isn't calculated.", "The remaining notes are on the crystal's structure and ground state.", "The gap in r²SCAN is typically 20 to 30% too narrow, by our tests."], "caution": "Some of these results are doubtful; see the notes after them.", "values": {"net_doping_per_cm3": [1e+18, 1e+19, 1e+20, 1e+21], "seebeck_coefficient_microvolt_per_K": {"300 K": [-349, -167, -77, null], "600 K": [-468, -279, -138, null], "900 K": [-549, -355, -187, null]}, "seebeck_coefficient_with_scattering_by_density_of_states_microvolt_per_K": {"300 K": [-294, -118, -21, null], "600 K": [-384, -193, -59, null], "900 K": [-448, -254, -100, null]}, "conductivity_over_relaxation_time_1e18_per_ohm_m_s": {"300 K": [0.086, 0.85, 7.9, null], "600 K": [0.082, 0.82, 7.8, null], "900 K": [0.079, 0.79, 7.7, null]}, "fermi_level_above_the_conduction_band_bottom_eV": {"300 K": [-0.04, 0.04, 0.2, null], "600 K": [-0.14, -0.01, 0.17, null], "900 K": [-0.27, -0.08, 0.14, null]}, "conductivity_mass_in_electron_masses": {"300 K": [0.33, 0.33, 0.36, null], "600 K": [0.34, 0.35, 0.36, null], "900 K": [0.35, 0.36, 0.37, null]}, "seebeck_mass_in_electron_masses": {"300 K": [0.32, 0.33, 0.58, null], "600 K": [0.41, 0.43, 0.59, null], "900 K": [0.51, 0.53, 0.62, null]}, "highest_power_factor_over_relaxation_time_1e10_W_per_m_K2_s": {"300 K": 5.1, "600 K": 17, "900 K": 33}, "doping_at_that_power_factor_per_cm3": {"300 K": 2e+20, "600 K": 3e+20, "900 K": 4e+20}, "seebeck_coefficient_at_that_power_factor_microvolt_per_K": {"300 K": -62, "600 K": -95, "900 K": -111}, "with_a_coefficient_of_at_least_100_microvolt_per_K": {"highest_power_factor_over_relaxation_time_1e10_W_per_m_K2_s": {"300 K": 2.9, "600 K": 17}, "doping_at_that_power_factor_per_cm3": {"300 K": 3e+19, "600 K": 2e+20}, "seebeck_coefficient_at_that_power_factor_microvolt_per_K": {"300 K": -101, "600 K": -100}}, "gap_of_these_bands_eV": 2.49}, "structure": {"cell": {"a": 5.41}, "sites": [["Mg", "1a", 0, 0, 0], ["Mg", "3c", 0, 0.5, 0.5], ["Se", "3d", 0.5, 0, 0], ["S", "1b", 0.5, 0.5, 0.5]], "relaxed_in": "r²SCAN", "starting_structure": "a calculated one from the Alexandria database"}, "ground_state": {"method": "r²SCAN", "program": "dft", "energy_above_hull_meV_per_atom": 24, "magnetic_order": "none"}, "notes_on_the_results": {"notes": ["The bands have a gap of 2.49 eV, against a gap of 2.60 eV without spin–orbit coupling.", "Within 0.3 eV of their bottom, the conduction bands have minima at Γ (one valley) and at Γ (one valley, shared by 2 bands, 0.16 eV higher).", "A null Seebeck coefficient at one doping is where the Fermi level would lie over 0.5 eV beyond the gap, which wasn't calculated.", "The highest power factor is sought among the dopings of 10¹⁷ to 10²¹ per cm³ that give the coefficient the carriers' own sign, and leave the Fermi level within 0.5 eV of the gap. At 300 and 600 K its coefficient is under 100 μV/K in size, so the carriers' own conduction of heat would leave a poor thermoelectric.", "The remaining notes are on the crystal's structure and ground state.", "Another structure of this formula, one from Alexandria in space group Pmn2_1, lies 16 meV per atom below the crystal."]}, "run_times": {"this_property": ["r²SCAN+SOC single point with band energies (8 atoms, 54 k-points, bands at 19 k-points): 11 s on 4 vCPUs (AMD EPYC).", "r²SCAN+SOC single point with band energies, 2 runs (8 atoms, 54 k-points): 9 s (bands at 39 k-points) and 10 s (bands at 69 k-points) on 16 vCPUs (AMD EPYC).", "BoltzTraP2, band interpolation and Boltzmann transport (8 atoms, 12 bands, 103 irreducible k-points): 5 s on 4 vCPUs (AMD EPYC).", "BoltzTraP2, band interpolation and search for valleys (8 atoms, 12 bands, 103 irreducible k-points): 3 s on 4 vCPUs (AMD EPYC).", "Together these used 6.3 vCPU-minutes."]}}